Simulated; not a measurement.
{"formula": "K2CuUCl8", "space_group": "P2/m", "property": "orbital make-up of the electronic states", "method": {"name": "r²SCAN+U (U = 1 eV on uranium), with Löwdin's projections of the states", "program": "dft", "known_error": "We haven't tested it with a U on an f shell, and without a U another choice of orbitals often changes a share by 10 to 60% of itself, and typically moves a centre by 0.1 eV, or by 0.3 for an early metal's d and 0.7 for a metal's p."}, "notes": ["The DFT code projects the states on free atoms' orbitals, made orthogonal by Löwdin's method, and our own script averages over energy, so counts and shares are approximate.", "A shell's centre is the mean energy of the middle 80% of its filled states, over all its element's atoms, and its marks are the means around their 10% and 90% points. Its count includes its share of the bonds, so a formally empty shell has one too.", "Energies are from the valence-band top, and states are counted down to −12 eV, or −17 for K 3p, U 6d and Cl 3p. A shell may have gaps between its marks, so its centre is a mean and needn't be a level. Weight in a distant band can pull a mark far out, and the centre too.", "The U lowers the filled states of the shell that it acts on and raises the empty ones, so these figures depend on its size.", "In reality the 5f states of U are much changed by spin–orbit coupling and by correlation, which are left out, so their figures are only a rough guide.", "The shares of the highest filled and the lowest empty state are means over any states that are degenerate with them. Those within 0.3 eV can differ, since a flatter band nearby can outweigh that state.", "The rest of the states lies in shells that aren't named, such as most elements' outer s, or in no orbital, as between the atoms. Most metals' empty p shells aren't projected on, so their neighbours' counts and shares take in part of that weight.", "The d shell of U is wide enough to take in part of the neighbours' states, so its weight in the filled states can be too high.", "The remaining notes are on the crystal's structure and ground state.", "r²SCAN binds monovalent Cu in halides too weakly against divalent Cu and the metal, by 0.3 to 0.5 eV for each Cu atom in our tests against measurement. So it makes the real CuCl, CuBr and CuI unstable, and halides with less Cu too stable.", "The ground state's moments on uranium are the spins alone, without the orbital moments that spin–orbit coupling brings. The real moments on uranium, and their order, may be quite different, or they may vanish.", "The ground state's two gaps alone don't show whether spin–orbit coupling has inverted the bands.", "In our tests on UO₂, CeO₂ and CeF₃, the gap in r²SCAN+U was about 1 to 3 eV too narrow (against the measured gaps in Chen and Kaltsoyannis, J. Phys. Chem. C 126, 11426, 2022; Lukens et al., Chemical Science, 2023; and Itoh et al., Journal of Luminescence, 2009).", "r²SCAN+U can choose the wrong magnetic order, or give one to a crystal that really has none."], "caution": "The crystal's structure or ground state is in some doubt; see the notes after the results.", "values": {"filled_shells": {"K 3p": {"electrons_per_atom": 6.0, "centre_eV": -13.12, "lower_mark_eV": -13.2, "upper_mark_eV": -13.1}, "Cu 3d": {"electrons_per_atom": 9.6, "centre_eV": -0.68, "lower_mark_eV": -2.7, "upper_mark_eV": -0.2}, "U 6d": {"electrons_per_atom": 2.4, "centre_eV": null, "lower_mark_eV": null, "upper_mark_eV": -3.7}, "U 5f": {"electrons_per_atom": 2.6, "centre_eV": -2.55, "lower_mark_eV": -3.4, "upper_mark_eV": -1.3}, "Cl 3p": {"electrons_per_atom": 5.4, "centre_eV": -3.16, "lower_mark_eV": -4.4, "upper_mark_eV": -2.1}}, "shares_within_0.3_eV_of_the_valence_band_top_percent": {"Cu 3d": 64, "Cl 3p": 20, "U 5f": 8, "the rest": 7}, "shares_within_0.3_eV_of_the_conduction_band_bottom_percent": {"U 5f": 56, "Cl 3p": 25, "Cu 3d": 15, "the rest": 4}, "shares_of_the_highest_filled_state_percent": {"Cu 3d": 72, "Cl 3p": 10, "U 6d": 1, "the rest": 17}, "shares_of_the_lowest_empty_state_percent": {"U 5f": 73, "Cl 3p": 24, "the rest": 2}, "other_spins_edge_below_the_valence_band_top_eV": 0.27, "other_spins_edge_above_the_conduction_band_bottom_eV": 0.93, "top_and_bottom_have_opposite_spins": false}, "structure": {"cell": {"a": 6.448, "b": 9.509, "c": 6.425, "beta": 97.61}, "sites": [["K", "2i", 0, 0.2289, 0], ["Cu", "1g", 0.5, 0, 0.5], ["U", "1h", 0.5, 0.5, 0.5], ["Cl", "2m", 0.2223, 0, 0.2831], ["Cl", "2n", 0.148, 0.5, 0.2615], ["Cl", "4o", 0.3707, 0.3034, 0.7197]], "relaxed_in": "r²SCAN+U (U = 1 eV on uranium)", "starting_structure": "a calculated one from the Alexandria database"}, "ground_state": {"method": "r²SCAN+U", "program": "dft", "energy_above_hull_meV_per_atom": 76, "magnetic_order": "ferromagnetic", "kind_of_order_is_decided_in_this_method": false}, "notes_on_the_results": {"notes": ["Part of U 6d lies far down, among the s bands, which pull its lower mark down to −15.7 eV, and can pull its centre too, which comes out at −6.42 eV, so neither is given as a value.", "The highest energy at which K 3p holds most of the states is −12.99 eV, and the next band begins 8.05 eV above that.", "The remaining notes are on the crystal's structure and ground state.", "The magnetic order is undecided, since the lowest states are too close to rank with confidence.", "The electrons with a U may settle in several states, and this is the lowest that a search found in this cell."]}, "run_times": {"this_property": ["r²SCAN+U single point with density of states (12 atoms, 75 k-points, 486-point k-mesh for the density of states, spin-polarised): 51 s on 16 vCPUs (AMD EPYC)."]}}